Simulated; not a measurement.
{"formula": "Sr3Ir2In3", "space_group": "C2/m", "property": "plasma frequency and Fermi velocity", "method": {"name": "r²SCAN", "program": "The DFT code and BoltzTraP2 26.3.1", "known_error": "In our tests on 28 metals, its plasma frequencies missed the measured ones by 13% in the median and were mostly too high, most of all in the magnets Fe and FeSn, at 1.7 and 2.6 times the measured."}, "notes": ["BoltzTraP2 interpolated the bands from 1990 irreducible k-points. The sums over the Fermi surface are at 300 K, without spin–orbit coupling. The plasma frequency is Drude's, unscreened. All electrons are taken to have one mean free path λ, which isn't calculated. Correlations that make electrons heavier are left out."], "structure": {"cell": {"a": 18.316, "b": 4.462, "c": 5.613, "beta": 98.62}, "sites": [["Sr", "2a", 0, 0, 0], ["Sr", "4i", 0.1609, 0, 0.5564], ["Ir", "4i", 0.2235, 0, 0.0596], ["In", "2d", 0, 0.5, 0.5], ["In", "4i", 0.3636, 0, 0.9433]], "relaxed_in": "r²SCAN", "starting_structure": "a calculated one from the Alexandria database"}, "values": {"plasma_frequency_eV": 3.21, "rms_fermi_velocity_1e5_m_per_s": 5.14, "resistivity_times_mean_free_path_1e-16_ohm_m2": 26.2, "lowest_plasma_frequency_eV": 1.94, "highest_plasma_frequency_eV": 3.95, "resistivity_times_mean_free_path_along_best_axis_1e-16_ohm_m2": 16.8, "resistivity_times_mean_free_path_along_worst_axis_1e-16_ohm_m2": 70.9}, "ground_state": {"method": "r²SCAN", "program": "dft", "energy_above_hull_meV_per_atom": 53, "magnetic_order": "none"}, "notes_on_the_results": {"notes": ["The plasma frequency is 3.95 eV along b, 3.40 at 15° from a and 1.94 at 15° from the normal to the ab plane, with a root mean square of 3.21. On their own k-mesh, these sums have 0.42 states per eV and atom at the Fermi level.", "The resistivity times λ is 16.8 × 10⁻¹⁶ Ω m² along b, 24.4 at 19° from a and 70.9 at 19° from the normal to the ab plane, with a harmonic mean of 26.2."]}, "run_times": {"this_property": ["r²SCAN single point with band energies, 7 runs (8 atoms, 216 k-points): from 10 s (bands at 262 k-points) to 36 s (bands at 1,990 k-points) on 16 vCPUs, summing to 2.6 min.", "BoltzTraP2, band interpolation and Boltzmann transport, 4 runs (8 atoms, 5 bands): from 3 s (95 irreducible k-points) to 18 s (1,990 irreducible k-points) on 4 vCPUs (AMD EPYC), summing to 30 s.", "Together these used 44 vCPU-minutes."]}}